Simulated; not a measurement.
{"formula": "SrYAgSeS2", "space_group": "Cmcm", "property": "relaxed structure and formation energy", "method": {"name": "r²SCAN", "program": "dft", "known_error": "On compounds other than oxides and halides in our tests, it missed measured formation enthalpies by 0.06 eV per atom and volumes by 1.6% on average. Its competing phases and elements may have used any of our builds. Put on one zero, their energies agreed within 0.13 meV per atom in nine of ten, but about one magnetic run in fifty ended in another state."}, "notes": ["A learned potential took the relaxation's first steps, and DFT finished it. No distortion of lower symmetry was looked for, except any that an order of spins or orbitals brings, so the crystal may be unstable against one.", "The hull is built from a list of measured and predicted phases of these elements, in the same method. Most of those were relaxed by a learned potential and then loosely by DFT, which in a few left the potential's cell as it was.", "In our tests the cohesive energies of 22 transition metals missed by 0.4 eV per atom on average, and a compound carries its elements' errors in proportion.", "Our list of phases has no other structure of this formula, so none was compared.", "r²SCAN puts Cu's and Ag's filled d levels too high, so such a compound's gap is typically 0.6 to 1.1 eV too narrow, and can close."], "caution": "Some of these results are doubtful; see the notes after them.", "values": {"formation_energy_eV_per_atom": -1.795, "energy_above_hull_meV_per_atom": 70, "cohesive_energy_eV_per_atom": 4.66, "band_gap_eV": 1.95, "gap_is_direct": false, "least_direct_gap_eV": 2.05, "density_g_per_cm3": 4.85, "volume_Å3_per_atom": 24.4, "magnetic_order": "none", "dimensions_of_bonding": 3, "is_polar": false, "nearest_neighbours_Å": {"Ag–S": 2.49, "Ag–Se": 2.62, "Y–S": 2.79, "Sr–Se": 3.06}, "neighbours": {"Ag": "2 S at 2.49 Å, 2 Se at 2.62 Å and 4 Y at 3.36 Å [AgS₂Se₂ tetrahedron, angles 102 to 112°]", "Sr": "2 Se at 3.06 Å, 6 S (4 at 3.18 and 2 at 3.75 Å) and 2 Ag at 3.50 Å", "Y": "4 S at 2.79 Å, 2 Se at 2.96 Å and 4 Ag at 3.36 Å [YS₄Se₂ octahedron, angles 85 to 95°]", "Se": "2 Ag at 2.62 Å (102° apart), 2 Y at 2.96 Å and 2 Sr at 3.06 Å", "S": "1 Ag at 2.49 Å, 2 Y at 2.79 Å and 3 Sr (2 at 3.18 and 1 at 3.75 Å)"}, "lowest_mixture_of_other_formulas": [{"formula": "SrY2S4", "space_group": "Pnma", "share_of_atoms": 0.583, "formation_energy_eV_per_atom": -2.462, "structure_is_from": "the Materials Project"}, {"formula": "Ag2Se", "space_group": "P2_12_12_1", "share_of_atoms": 0.25, "formation_energy_eV_per_atom": -0.132, "structure_is_from": "the Materials Project"}, {"formula": "SrSe", "space_group": "Fm-3m", "share_of_atoms": 0.167, "formation_energy_eV_per_atom": -2.376, "structure_is_from": "the Materials Project"}], "energy_above_that_mixture_meV_per_atom": 70}, "structure": {"cell": {"a": 4.06, "b": 13.579, "c": 10.621}, "sites": [["Ag", "4c", 0, 0.4747, 0.25], ["Sr", "4c", 0, 0.765, 0.25], ["Y", "4a", 0, 0, 0], ["Se", "4c", 0, 0.0961, 0.25], ["S", "8f", 0, 0.3667, 0.0605]], "relaxed_in": "r²SCAN", "before_relaxation": {"source": "a calculated one from the Open Quantum Materials Database", "space_group": "Cmcm", "cell": {"a": 4.064, "b": 13.701, "c": 10.653}, "sites": [["Ag", "4c", 0, 0.4759, 0.25], ["Sr", "4c", 0, 0.7672, 0.25], ["Y", "4a", 0, 0, 0], ["Se", "4c", 0, 0.0984, 0.25], ["S", "8f", 0, 0.3671, 0.0607]]}}, "notes_on_the_results": {"notes": ["In a separate calculation of its elastic constants at 0 K, a strain lowered the structure's energy, so it came out mechanically unstable. These values are for it undistorted.", "Through its 2 Se and 2 S, Ag shares edges with 3 Sr and 4 Y, and corners with 2 Ag (Ag–Se–Ag 102°) and 4 Sr. Through its 2 Se and 6 S, Sr shares faces with 2 Sr, edges with 3 Ag, 4 Sr and 6 Y, and corners with 4 Ag and 4 Y. Through its 2 Se and 4 S, Y shares edges with 4 Ag, 6 Sr and 2 Y, and corners with 4 Sr and 2 Y (Y–Se–Y 128°).", "The formation energy is relative to fcc Ag, fcc Sr (ferromagnetic in r²SCAN, unlike the real metal; the moments lower that metal by about 8 meV per Sr atom), hcp Y (ferromagnetic in r²SCAN, unlike the real metal; the moments lower that metal by about 40 meV per Y atom), trigonal Se and orthorhombic S₈.", "No moments survive from a start with parallel spins.", "The band gap is indirect, from Γ to the zone-boundary point k = (0, 1, 0). The least direct gap lies at the zone-boundary point k = (0, 1, 0). Here k is in the reciprocal axes of the conventional cell."]}, "run_times": {"relaxation_and_ground_state": ["The learned potential PET-MAD, first guess at the structure, which DFT may not use (12 atoms): 13 s on 4 vCPUs (AMD EPYC).", "r²SCAN single point, 2 runs (12 atoms): 16 s (144 k-points) and 18 s (48 k-points, spin-polarised) on 4 vCPUs (AMD EPYC).", "r²SCAN relaxation (12 atoms, 48 k-points, 5 steps): 19 s on 4 vCPUs (AMD EPYC).", "r²SCAN single point with band energies, 2 runs (12 atoms, 48 k-points): 14 s (bands at 8 k-points) and 28 s (bands at 52 k-points) on 4 vCPUs (AMD EPYC).", "Together these used 7.2 vCPU-minutes."]}}